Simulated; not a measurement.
{"formula": "MgAl2O4", "space_group": "Fd-3m", "property": "a dopant's or impurity's charge states, levels and formation energy", "of": {"defect": "Co on Al's site"}, "series": ["Guests on Al's site in MgAl2O4 (Fd-3m)", "Co on Al's site in different crystals"], "results": {"r²SCAN": {"method": {"name": "r²SCAN supercell at one k-point, searched from several starting structures in PBEsol, corrected for its size, and set against HSE06's band edges", "program": "VASP 6.6.1 for the supercells and the alignment of the band edges, and our DFT code for the host's permittivities, gap in HSE06 and competing phases, with our own scripts for the search, the relaxations and the size correction", "known_error": "As it's run here, against 45 measured levels of 3d metals on a site (19 in Si or Ge), this method was 0.21 eV off on average, or 17% of the gap (101% at worst), and mostly too high, where guessing mid-gap is 24% off. Any that it didn't find in the gap (8) count as at its edge. That missed our pass mark, since it often mistook the change from one guest to another. As it's run here, 30 levels of 3d metals were 0.19 eV from measured ones on average, or 22% of their mean depth, and mostly too high. Any that it didn't find in the gap (1) count as at its edge. The tests of the method as it's run here weren't blind: the calculation, and our rules for which values count, were refined after results on those cases had been seen, though nothing was fitted to them. With earlier builds and no larger supercell, a blind test passed our mark on 28 levels of Ti to Cu, nearly all in tetrahedral semiconductors, whose depths were 0.18 eV from measured ones on average (21% of the mean depth), though both in gaps of over 3.5 eV were 0.8 eV too high. Formation energies were checked only for 8 interstitial 3d metals in Si, and were 0.43 eV (16%) from measured ones on average, and mostly too low.", "formation_energies": "They are VASP's, and aren't shifted to our DFT code's, since no repeat in that code gave one. Only one of the host's elements is set by our DFT code's formation energy of the host. VASP's PAW files here are lighter, and on 247 binary compounds such files' formation energies differed from our DFT code's by 2% on average, but by up to 0.6 eV an ion in oxides."}, "values": {"stable_charges": null, "transition_levels": null, "formation_energy_with_fermi_level_at_valence_band_top_eV": null, "formation_energy_with_fermi_level_in_mid_gap_eV": null}}, "HSE06": {"method": {"name": "HSE06 supercell at one k-point, with the atoms relaxed from where r²SCAN left them after a search in PBEsol, and also from where the other hybrid did, and corrected for its size", "program": "Our DFT code, after the semilocal runs in VASP 6.6.1, with our own scripts for the search, the relaxations and the size correction", "known_error": "As it's run here, against 45 measured levels of 3d metals on a site (19 in Si or Ge), this method was 0.18 eV off on average, or 16% of the gap (101% at worst), where guessing mid-gap is 24% off. Any that it didn't find in the gap (7) count as at its edge. That missed our pass mark, since it often mistook the change from one guest to another. As it's run here, 30 levels of 3d metals were 0.18 eV from measured ones on average, or 21% of their mean depth. Any that it didn't find in the gap (5) count as at its edge. The tests of the method as it's run here weren't blind: the calculation, and our rules for which values count, were refined after results on those cases had been seen, though nothing was fitted to them."}, "values": {"stable_charges": null, "transition_levels": null}}, "DD-RSH-CAM": {"method": {"name": "DD-RSH-CAM supercell at one k-point, with the atoms relaxed from where r²SCAN left them after a search in PBEsol, and also from where the other hybrid did, and corrected for its size", "program": "Our DFT code, after the semilocal runs in VASP 6.6.1, with our own scripts for the search, the relaxations and the size correction", "known_error": "As it's run here, against 42 measured levels of 3d metals on a site (19 in Si or Ge), this method was 0.23 eV off on average, or 19% of the gap (89% at worst), where guessing mid-gap is 24% off. Any that it didn't find in the gap (7) count as at its edge. That missed our pass mark, since it often mistook the change from one guest to another. It gave no value for 3 more. As it's run here, 27 levels of 3d metals were 0.44 eV from measured ones on average, or 51% of their mean depth. We count that as a miss. Any that it didn't find in the gap (7) count as at its edge. It gave no value for 3 more, which may be the harder ones. The tests of the method as it's run here weren't blind: the calculation, and our rules for which values count, were refined after results on those cases had been seen, though nothing was fitted to them."}, "values": {"stable_charges": null, "transition_levels": null}}}, "agreement": "No functional gave this defect settled charges or levels, so there are none to compare. At a charge of +2 the two hybrids ended in different structures. Each tried the other's only where its notes say so, and no value of r²SCAN's comes from either. At a charge of +2 their spins differ, with a net moment of 0 μB in r²SCAN, 2 μB in HSE06 and 2 μB in DD-RSH-CAM. At a charge of 0 their spins differ, with a net moment of 0 μB in r²SCAN, 0 μB in HSE06 and 4 μB in DD-RSH-CAM.", "explaining_quantities": {"about": "These are for the first supercell, and the charges that came out stable, except those whose energy is only an estimate. Each functional relaxes from the last one's structure, and stops once it's predicted to gain under 8 meV more (16 in r²SCAN, after its first step), so distances may be a few hundredths of an Å off its own minimum, or still the last one's. One k-point can split bonds that should be equal, by as much as 6% for a soft centre in a narrow gap, and so a splitting of that size doesn't show a real distortion. A guest's move off its site may be false too. Orbitals are Kohn–Sham ones at the supercell's one k-point, which misses the band edges, and count from that functional's own valence-band top with no correction for the cell's charge, so they aren't transition levels. The nearest atoms needn't all be bonded.", "host_band_edges_on_r²SCAN's_structure_with_the_mean_potentials_aligned": {"r²SCAN": {"valence_band_top_eV": 0.0, "conduction_band_bottom_eV": 6.2}, "HSE06": {"valence_band_top_eV": -0.86, "conduction_band_bottom_eV": 6.32}}, "r²SCAN": {"moments_and_shares": "within VASP's atomic spheres", "nearest_atoms_of_the_replaced_atom_Å": {"O": [1.92, 1.92, 1.92, 1.92, 1.92, 1.92]}, "by_charge": {"+1": {"is_settled": false, "nearest_atoms_Å": {"O": [1.89, 1.89, 1.9, 1.9, 1.9, 1.9]}, "guest_off_its_site_Å": 0.0, "largest_move_of_a_host_atom_Å": 0.04, "the_cell's_moment_μB": 1, "moment_on_the_guest_μB": 1.0, "highest_filled_orbital": {"eV": -0.02, "percent_on_the_guest": 60}, "lowest_empty_orbital": {"eV": 1.08, "percent_on_the_guest": 85}}, "0": {"is_settled": false, "nearest_atoms_Å": {"O": [1.94, 1.94, 1.94, 1.94, 1.94, 1.94]}, "guest_off_its_site_Å": 0.0, "largest_move_of_a_host_atom_Å": 0.03, "the_cell's_moment_μB": 0, "highest_filled_orbital": {"eV": 1.18, "percent_on_the_guest": 86}, "lowest_empty_orbital": {"eV": 4.04, "percent_on_the_guest": 74}}, "-1": {"is_settled": false, "nearest_atoms_Å": {"O": [2.06, 2.06, 2.06, 2.06, 2.11, 2.11]}, "guest_off_its_site_Å": 0.0, "largest_move_of_a_host_atom_Å": 0.2, "the_cell's_moment_μB": 3, "moment_on_the_guest_μB": 2.64, "highest_filled_orbital": {"eV": 3.01, "percent_on_the_guest": 93}, "lowest_empty_orbital": {"eV": 4.41, "percent_on_the_guest": 94}}, "-2": {"is_settled": false, "nearest_atoms_Å": {"O": [2.17, 2.17, 2.17, 2.17, 2.19, 2.19]}, "guest_off_its_site_Å": 0.0, "largest_move_of_a_host_atom_Å": 0.29, "the_cell's_moment_μB": 2, "moment_on_the_guest_μB": 1.91, "highest_filled_orbital": {"eV": 5.57, "percent_on_the_guest": 96}, "lowest_empty_orbital": {"eV": 7.1, "percent_on_the_guest": 3}}}}, "HSE06": {"moments_and_shares": "Hirshfeld's and Voronoi's, in our DFT code", "nearest_atoms_of_the_replaced_atom_Å": {"O": [1.92, 1.92, 1.92, 1.92, 1.92, 1.92]}, "by_charge": {"+1": {"is_settled": false, "nearest_atoms_Å": {"O": [1.87, 1.87, 1.87, 1.87, 1.88, 1.88]}, "guest_off_its_site_Å": 0.0, "largest_move_of_a_host_atom_Å": 0.05, "the_cell's_moment_μB": 1, "moment_on_the_guest_μB": 1.09, "highest_filled_orbital": {"eV": -0.07, "percent_on_the_guest": 0}, "lowest_empty_orbital": {"eV": 3.11, "percent_on_the_guest": 83}}, "0": {"is_settled": false, "nearest_atoms_Å": {"O": [1.92, 1.92, 1.92, 1.92, 1.92, 1.92]}, "guest_off_its_site_Å": 0.0, "largest_move_of_a_host_atom_Å": 0.01, "the_cell's_moment_μB": 0, "highest_filled_orbital": {"eV": 0.33, "percent_on_the_guest": 55}, "lowest_empty_orbital": {"eV": 5.84, "percent_on_the_guest": 68}}, "-1": {"is_settled": false, "nearest_atoms_Å": {"O": [2.06, 2.06, 2.07, 2.07, 2.09, 2.09]}, "guest_off_its_site_Å": 0.0, "largest_move_of_a_host_atom_Å": 0.19, "the_cell's_moment_μB": 3, "moment_on_the_guest_μB": 2.66, "highest_filled_orbital": {"eV": 2.08, "percent_on_the_guest": 82}, "lowest_empty_orbital": {"eV": 7.01, "percent_on_the_guest": 87}}, "-2": {"is_settled": false, "nearest_atoms_Å": {"O": [2.17, 2.17, 2.17, 2.17, 2.18, 2.19]}, "guest_off_its_site_Å": 0.0, "largest_move_of_a_host_atom_Å": 0.29, "the_cell's_moment_μB": 2, "moment_on_the_guest_μB": 1.87, "highest_filled_orbital": {"eV": 5.24, "percent_on_the_guest": 89}, "lowest_empty_orbital": {"eV": 8.1, "percent_on_the_guest": 2}}}}, "DD-RSH-CAM": {"moments_and_shares": "Hirshfeld's and Voronoi's, in our DFT code", "nearest_atoms_of_the_replaced_atom_Å": {"O": [1.91, 1.91, 1.91, 1.91, 1.91, 1.91]}, "by_charge": {"+2": {"is_settled": false, "nearest_atoms_Å": {"O": [1.86, 1.86, 1.89, 1.89, 2.24, 2.24]}, "guest_off_its_site_Å": 0.19, "largest_move_of_a_host_atom_Å": 0.2, "the_cell's_moment_μB": 2, "moment_on_the_guest_μB": 3.31, "highest_filled_orbital": {"eV": -0.15, "percent_on_the_guest": 0}, "lowest_empty_orbital": {"eV": 3.91, "percent_on_the_guest": 7}}, "0": {"is_settled": false, "nearest_atoms_Å": {"O": [1.97, 1.97, 1.97, 1.97, 1.99, 1.99]}, "guest_off_its_site_Å": 0.0, "largest_move_of_a_host_atom_Å": 0.09, "the_cell's_moment_μB": 4, "moment_on_the_guest_μB": 3.42, "highest_filled_orbital": {"eV": 0.11, "percent_on_the_guest": 7}, "lowest_empty_orbital": {"eV": 7.71, "percent_on_the_guest": 82}}, "-1": {"is_settled": false, "nearest_atoms_Å": {"O": [2.08, 2.08, 2.08, 2.08, 2.08, 2.08]}, "guest_off_its_site_Å": 0.0, "largest_move_of_a_host_atom_Å": 0.18, "the_cell's_moment_μB": 3, "moment_on_the_guest_μB": 2.76, "highest_filled_orbital": {"eV": 1.12, "percent_on_the_guest": 20}, "lowest_empty_orbital": {"eV": 10.13, "percent_on_the_guest": 1}}}}}, "structure": {"host": {"relaxed_in": "r²SCAN", "relaxed_by": "our DFT code", "origin_choice": 2, "cell": {"a": 8.085}, "sites": [["Mg", "8a", 0.125, 0.125, 0.125], ["Al", "16d", 0.5, 0.5, 0.5], ["O", "32e", 0.2636, 0.2636, 0.2636]], "starting_structure": "a measured one from the Crystallography Open Database"}, "defect_in_r²SCAN": {"supercell_vectors_Å": [[-8.085, -4.042, 4.042], [-4.042, 4.042, 8.085], [-4.042, 8.085, -4.042]], "the_16_nearest_atoms_from_the_guest_by_charge_Å": {"+1, not settled": [["O", -1.89, -0.1, -0.09], ["O", 1.89, 0.1, 0.09], ["O", -0.09, -0.1, -1.89], ["O", 0.09, 0.1, 1.89], ["O", 0.11, 1.89, 0.11], ["O", -0.11, -1.89, -0.11], ["Al", -2.04, -0.01, -2.04], ["Al", 2.04, 0.01, 2.04], ["Al", 0.0, 2.04, 2.04], ["Al", 0.0, -2.04, -2.04], ["Al", -2.04, -2.04, -0.01], ["Al", 2.04, 2.04, 0.01], ["O", -1.9, -1.91, -1.9], ["O", 1.9, 1.91, 1.9], ["Mg", 1.03, -3.04, 1.03], ["Mg", -1.03, 3.04, -1.03]], "0, not settled": [["O", 1.93, 0.12, 0.12], ["O", 0.12, 0.12, 1.93], ["O", -1.93, -0.12, -0.12], ["O", -0.12, -0.12, -1.93], ["O", 0.12, 1.93, 0.12], ["O", -0.12, -1.93, -0.12], ["Al", 0.0, 2.02, 2.02], ["Al", -2.02, -2.02, 0.0], ["Al", 2.02, 2.02, 0.0], ["Al", 2.02, 0.0, 2.02], ["Al", 0.0, -2.02, -2.02], ["Al", -2.02, 0.0, -2.02], ["O", -1.92, -1.92, -1.92], ["O", 1.92, 1.92, 1.92], ["Mg", -1.02, -1.01, 3.03], ["Mg", 1.01, 1.01, -3.03]], "-1, not settled": [["O", 2.05, 0.17, 0.16], ["O", -2.05, -0.17, -0.16], ["O", -0.16, -0.17, -2.05], ["O", 0.16, 0.17, 2.05], ["O", 0.17, 2.1, 0.17], ["O", -0.17, -2.1, -0.17], ["Al", -2.03, -0.03, -2.03], ["Al", 2.03, 0.03, 2.03], ["Al", -2.03, -2.04, -0.02], ["Al", 2.03, 2.04, 0.02], ["Al", 0.02, 2.04, 2.03], ["Al", -0.02, -2.04, -2.03], ["Mg", 1.0, 1.01, -3.02], ["Mg", -3.02, 1.01, 1.0], ["Mg", 3.02, -1.01, -1.0], ["Mg", -1.0, -1.01, 3.02]], "-2, not settled": [["O", 2.15, 0.2, 0.21], ["O", -2.15, -0.21, -0.2], ["O", -0.2, -0.21, -2.15], ["O", 0.2, 0.2, 2.15], ["O", 0.2, 2.17, 0.21], ["O", -0.2, -2.17, -0.2], ["Al", -2.03, -0.05, -2.02], ["Al", 2.03, 0.04, 2.03], ["Al", 2.03, 2.03, 0.04], ["Al", -0.04, -2.04, -2.03], ["Al", 0.03, 2.03, 2.04], ["Al", -2.03, -2.04, -0.03], ["Mg", 0.99, 1.0, -2.99], ["Mg", 2.99, -1.0, -0.99], ["Mg", -2.99, 1.0, 0.99], ["Mg", -0.99, -1.0, 2.99]]}}}, "notes": {"on all the methods": ["Charges from +2 to −2 were calculated, in a supercell of 84 atoms whose images lie 9.9 Å apart. There, at one mean-value k-point, away from Γ, VASP relaxed 28 defect structures with PBEsol, and then, with r²SCAN, the best at each charge that the defect held. A relaxation stops, often at its first step in the second functional, once it is predicted to gain under 4 meV more in the first or 8 meV in the second (16 after its first step), and that gain is counted. One that runs out of steps may have up to 50 meV left. The size correction (after Kumagai and Oba) uses a static permittivity of 8.0.", "An electron that might trap itself beside it wasn't sought.", "Only the nearest neighbours are listed, so longer bonds may be left out.", "Every value leaves out spin–orbit coupling, which in r²SCAN hardly changes the host's gap.", "The host was relaxed with its symmetry kept. On a coarser k-mesh that both codes took, VASP's gap with the supercell's PAW files differs from our DFT code's in HSE06 by −0.018 eV (−0.3%), and in DD-RSH-CAM by −0.079 eV (−0.9%). The conduction-band bottom is set by our DFT code's gap, so depths below it from VASP's cells would change by as much against VASP's own.", "DD-RSH-CAM's share of exact exchange comes from the electronic permittivity in r²SCAN, and wasn't made self-consistent. Fitted to the screening in the random-phase approximation on r²SCAN's bands, its inverse range is 1.50 Å⁻¹.", "The search can miss a lower structure. In the quickest 59 settled defects of a random sample, twelve further random starting structures at each charge that they held lowered the least energy at some Fermi level by over 0.1 eV in 8, in r²SCAN's first supercell, and by up to 1.3 eV (26% of that gap). This record's search had no such random structures.", "To scale any error here, 0.1 eV is 1.4% of this crystal's gap in HSE06. The tests and other runs of ours that the methods' notes cite mostly used earlier builds of the programs."], "on r²SCAN": ["At a charge of +2, HSE06's search found another spin lower, by up to 1.06 eV. That may not have been run or counted in r²SCAN, so its energy there may be too high, and a level wrong or missing.", "The band edges are HSE06's, by our DFT code, 7.2 eV apart, with the top placed by VASP. Aligned by the mean electrostatic potential, HSE06's valence-band top lies 0.86 eV below r²SCAN's, and its conduction-band bottom 0.11 eV above r²SCAN's, whose gap is 6.20 eV with the supercell's settings. Unless it is said below, a deep level stays put while those edges move, so its depth changes by that edge's shift.", "The defect's levels aren't settled, since at a charge of +2 a run didn't finish or didn't settle.", "The study goes on without counting those runs of the defect, so none of the numbers below is settled. As the Fermi level rises through the gap, the defect's charge goes from +1 to 0, then −1, then −2. (+1/0) lies 1.69 eV above the valence-band top and 5.49 eV below the conduction-band bottom. (0/−1) lies 4.42 eV above the valence-band top and 2.77 eV below the conduction-band bottom. (−1/−2) lies 6.54 eV above the valence-band top and 0.64 eV below the conduction-band bottom.", "At a charge of 0, it has 6 O at 1.94 Å, where Al had 6 O at 1.92 Å. At a charge of −1, with three unpaired electrons and 89% of the atoms' spin on one Co, it has 6 O at 2.06 to 2.11 Å, where Al had 6 O at 1.92 Å. At a charge of +1, with one unpaired electron and 94% of the atoms' spin on one Co, it has 6 O at 1.90 Å, where Al had 6 O at 1.92 Å. At a charge of −2, with two unpaired electrons and 94% of the atoms' spin on one Co, it has 6 O at 2.18 Å, where Al had 6 O at 1.92 Å.", "Formation energy, not settled: 0.13 eV with the Fermi level in mid-gap (−1.57 eV at the valence-band top and −3.28 eV at the conduction-band bottom), under the conditions of growth that favour the defect most, with chemical potentials, counted from the elements at 0 K, of −1.85 eV for Co and −6.77 eV for Al, in equilibrium with solid MgCo₂O₄ from the Materials Project. Where the energy is below zero, the defect would form until it had moved the Fermi level.", "At a charge of +1 the defect can capture an electron from the conduction-band bottom, which frees 5.49 eV. Its luminescence isn't settled, since its levels aren't, so these numbers are only for information. The atoms then move, by 0.8 amu^½ Å in mass-weighted distance, and give 0.85 eV to phonons, so the emission peaks at 4.64 eV. Of that relaxation, 0.46 eV is the correction for the cell's size, mostly for the ions' polarisation beyond it. The motion and its forces are only those within the cell. By the forces that set off that motion, the phonons' mean energy is 85 meV, and so the Huang–Rhys factor is 10.0. That makes the band 0.63 eV wide at half its height in the cold, and 0.66 eV at 300 K. The two states' parabolas cross 6.3 eV up, which is the classical barrier to capture without light. Any error in HSE06's gap passes into these energies.", "At a charge of +2, +1 and −2 at least one starting structure didn't settle, or moved atoms too far out for this cell, and is left out. Where Co has a partly filled d or f shell, its levels are less sure, since r²SCAN misplaces such a shell.", "The chemical potentials rest on energies at 0 K in r²SCAN, by our DFT code, of the elements, the host and any competing phases, each relaxed within its symmetry and searched for lower magnetic states in small cells. Those phases were picked from lists of known and predicted crystals by earlier calculations and learned potentials' estimates, so one may have been missed. Unmeasured cells that seem to be only the host with a little of the guest weren't counted.", "The formation energy depends only on the difference between the two chemical potentials, and other pairs may give the same.", "The potentials depend on a compound of which our lists have no measured structure. If it isn't really so stable, the defect would usually cost less."], "on HSE06": ["The defect's levels aren't settled, since at a charge of +2 a run didn't finish or didn't settle. The study goes on without counting those runs of the defect, so none of the numbers below is settled.", "Our DFT code then relaxed the perfect cell and seven of the defect's structures in HSE06, on the same lattice. The perfect cell's atoms hardly moved. The valence-band top and the gap of 7.18 eV are HSE06's by our DFT code for the crystal's own cell, whose atoms were relaxed likewise, but on a k-mesh and with its symmetry kept. That hardly changed the gap.", "At each structure's end our DFT code searched for a lower electronic state, with the net spin free. The atoms were held in that search, so it can miss a state that is lower only once they have moved. At a charge of +2 the state that counts is that search's, with two unpaired electrons, and lies 1.06 eV below the state with no net spin from which the search began, which is part of its gain on relaxing.", "At a charge of +2 the defect was also relaxed from the structure and spin that it has in DD-RSH-CAM, which gave no clearly lower state that it holds tightly. At a charge of 0 the defect was also relaxed from the structure and spin that it has in DD-RSH-CAM, which gave no clearly lower state that it holds tightly.", "As the Fermi level rises through the gap, the defect's charge goes from +1 to 0, then −1, then −2. (+1/0) lies 1.31 eV above the valence-band top and 5.87 eV below the conduction-band bottom. (0/−1) lies 3.61 eV above the valence-band top and 3.57 eV below the conduction-band bottom. (−1/−2) lies 6.83 eV above the valence-band top and 0.35 eV below the conduction-band bottom.", "Counting from the valence-band top, the study from r²SCAN's energies, in the same gap, has (+1/0) at 1.69 eV; (0/−1) at 4.42 eV; (−1/−2) at 6.54 eV.", "At a charge of 0, it has 6 O at 1.92 Å, where Al had 6 O at 1.92 Å. At a charge of +1, with one unpaired electron and 90% of the atoms' spin on one Co, it has 6 O at 1.88 Å, where Al had 6 O at 1.92 Å. At a charge of −1, with three unpaired electrons and 89% of the atoms' spin on one Co, it has 6 O at 2.06 to 2.09 Å, where Al had 6 O at 1.92 Å. At a charge of −2, with two unpaired electrons and 93% of the atoms' spin on one Co, it has 6 O at 2.17 Å, where Al had 6 O at 1.92 Å.", "The defect's own relaxation in HSE06 gained 1.25 eV at +2, 0.03 eV at +1, 0.01 eV at 0, 0.01 eV at −1 and 0.00 eV at −2.", "At a charge of +1 the defect can capture an electron from the conduction-band bottom, which frees 5.87 eV. Its luminescence isn't settled, since its levels aren't, so these numbers are only for information. The atoms then move, by 0.7 amu^½ Å in mass-weighted distance, and give 0.88 eV to phonons, so the emission peaks at 4.99 eV. Of that relaxation, 0.47 eV is the correction for the cell's size, mostly for the ions' polarisation beyond it. The motion and its forces are only those within the cell. By the forces that set off that motion, the phonons' mean energy is 88 meV, and so the Huang–Rhys factor is 10. That makes the band 0.66 eV wide at half its height in the cold, and 0.68 eV at 300 K. The two states' parabolas cross 7.0 eV up, which is the classical barrier to capture without light. Any error in HSE06's gap passes into these energies.", "At a charge of +2, +1 and −2 at least one starting structure didn't settle, or moved atoms too far out for this cell, and is left out. Where Co has a partly filled d or f shell, its levels are less sure, since its starting structures and spins come from semilocal functionals, and a hybrid too can misplace such a shell."], "on DD-RSH-CAM": ["The defect's levels aren't settled, since at a charge of +2 a run didn't finish or didn't settle. The study goes on without counting those runs of the defect, so none of the numbers below is settled.", "Our DFT code then relaxed the perfect cell and six of the defect's structures in DD-RSH-CAM, on the same lattice. The perfect cell's atoms moved by up to 0.01 Å, which gained 0.05 eV, and the defect's structures were given the same moves beforehand. The valence-band top and the gap of 9.24 eV are DD-RSH-CAM's by our DFT code for the crystal's own cell, whose atoms were relaxed likewise, but on a k-mesh and with its symmetry kept. That narrowed the gap by 0.02 eV. DD-RSH-CAM's share of exact exchange falls from 100% at short range to 34% at long range, which is the inverse of the crystal's electronic permittivity, and is half way between at 0.3 Å.", "At each structure's end our DFT code searched for a lower electronic state, with the net spin free. The atoms were held in that search, so it can miss a state that is lower only once they have moved. At a charge of +2 the state that counts is that search's, with two unpaired electrons, and lies 3.39 eV below the state with no net spin from which the search began, which is part of its gain on relaxing. At a charge of 0 the state that counts is that search's, with four unpaired electrons, and lies 0.95 eV below the state with no net spin from which the search began, which is part of its gain on relaxing.", "At a charge of 0 the defect was also relaxed from the structure and spin that it has in HSE06, which gave no clearly lower state that it holds tightly.", "As the Fermi level rises through the gap, the defect's charge goes from +2 to 0, then −1. (+2/0) lies 1.26 eV above the valence-band top and 7.98 eV below the conduction-band bottom. It takes more than one electron at once (negative U), and there the charge +1 lies 0.15 eV higher. (0/−1) lies 4.47 eV above the valence-band top and 4.76 eV below the conduction-band bottom.", "Counting from the valence-band top, the study from r²SCAN's energies, in HSE06's gap of 7.2 eV, has (+1/0) at 1.69 eV; (0/−1) at 4.42 eV; (−1/−2) at 6.54 eV. That puts (+1/0) 5.49 eV, (0/−1) 2.77 eV and (−1/−2) 0.64 eV below HSE06's conduction-band bottom.", "At a charge of 0, with four unpaired electrons and 86% of the atoms' spin on one Co, it has 6 O at 1.97 to 1.99 Å, where Al had 6 O at 1.91 Å. At a charge of −1, with three unpaired electrons and 92% of the atoms' spin on one Co, it has 6 O at 2.08 Å, where Al had 6 O at 1.91 Å. At a charge of +2, with two unpaired electrons and 61% of the atoms' spin on one Co, it has 6 O at 1.86 to 2.24 Å, where Al had 6 O at 1.91 Å.", "The defect's own relaxation in DD-RSH-CAM gained 3.54 eV at +2, 0.02 eV at +1, 0.98 eV at 0, 0.02 eV at −1 and 0.01 eV at −2.", "At a charge of 0 the defect can capture an electron from the conduction-band bottom, which frees 4.76 eV. Its luminescence isn't settled, since its levels aren't, so these numbers are only for information. The atoms then move, by 1.3 amu^½ Å in mass-weighted distance, and give 1.33 eV to phonons, so the emission peaks at 3.44 eV. Of that relaxation, 0.48 eV is the correction for the cell's size, mostly for the ions' polarisation beyond it. The motion and its forces are only those within the cell. By the forces that set off that motion, the phonons' mean energy is 85 meV, and so the Huang–Rhys factor is 16. That makes the band 0.79 eV wide at half its height in the cold, and 0.82 eV at 300 K. The two states' parabolas cross 2.2 eV up, which is the classical barrier to capture without light. Any error in DD-RSH-CAM's gap passes into these energies.", "At a charge of +2, +1 and −2 at least one starting structure didn't settle, or moved atoms too far out for this cell, and is left out. Where Co has a partly filled d or f shell, its levels are less sure, since its starting structures and spins come from semilocal functionals, and a hybrid too can misplace such a shell."]}, "run_times": ["HSE06 single point, with a search for lower states, in our DFT code, 2 runs (84 atoms): 107 to 163 s each on 8 vCPUs (AMD EPYC).", "HSE06 relaxation, with a search for lower states, in our DFT code, 8 runs (84 atoms): 75 to 3,169 s each on 8 vCPUs (AMD EPYC, Intel Xeon).", "HSE06 band edges of the host in our DFT code (14 atoms): 12 s on 16 vCPUs (AMD EPYC).", "HSE06 relaxation of the host's own cell in our DFT code (14 atoms): 20 s on 8 vCPUs (AMD EPYC).", "HSE06 band edges of the host in our DFT code (14 atoms): 80 s on 8 vCPUs (Intel Xeon).", "DD-RSH-CAM single point, with a search for lower states, in our DFT code, 2 runs (84 atoms): 335 to 1,130 s each on 8 vCPUs (AMD EPYC).", "DD-RSH-CAM relaxation, with a search for lower states, in our DFT code, 7 runs (84 atoms): 305 to 6,887 s each on 8 vCPUs (AMD EPYC).", "DD-RSH-CAM band edges of the host in our DFT code (14 atoms): 18 s on 16 vCPUs (AMD EPYC).", "DD-RSH-CAM relaxation of the host's own cell in our DFT code (14 atoms): 108 s on 8 vCPUs (Intel Xeon).", "DD-RSH-CAM band edges of the host in our DFT code (14 atoms): 52 s on 8 vCPUs (AMD EPYC)."]}